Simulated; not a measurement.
{"formula": "CsSb(PO4)2", "space_group": "P-3", "property": "Seebeck coefficient against doping and temperature", "of": {"carriers": "electrons"}, "method": {"name": "Boltzmann equation at a constant relaxation time, on HSE06's bands with spin–orbit coupling, as our own script fitted them to its levels and r²SCAN's", "program": "The DFT code and BoltzTraP2 26.3.1", "known_error": "In our only tests with gaps over 1 eV in r²SCAN, on three oxides and TiCoSb, whose gaps reach 2.2 eV, it fell short of all 14 measured coefficients, typically by a third. Our checks add no k-points between the lines that a note describes, so a value can occasionally be off by several times what they show, above all where many bands cross near an edge, as in a supercell."}, "notes": ["Each mass is that of one parabolic band with as many electrons and the same conductivity or Seebeck coefficient.", "The values without an axis are for grains of all orientations side by side.", "While one sign of carrier conducts, the coefficient depends on how the relaxation time changes with energy, and not on its length. The second set of values has scattering in proportion to the density of states, which in doped crystals missed measurements by more, nearly always falling short, and sometimes had the wrong sign.", "The highest power factor is sought among the dopings of 10¹⁷ to 10²¹ per cm³ that give the coefficient the carriers' own sign, and leave the Fermi level within 0.5 eV of the gap.", "Doping only moves the Fermi level in the static crystal's bands, which is crude at 10²¹ per cm³. Phonon drag and polarons are left out, and whether the crystal can be so doped or so heated isn't calculated.", "The remaining notes are on the crystal's structure and ground state.", "The gap in r²SCAN is typically 20 to 30% too narrow, by our tests."], "structure": {"cell": {"a": 4.851, "c": 9.269}, "sites": [["Cs", "1a", 0, 0, 0], ["Sb", "1b", 0, 0, 0.5], ["P", "2d", "1/3", "2/3", 0.3123], ["O", "2d", "1/3", "2/3", 0.1528], ["O", "6g", 0.0551, 0.3498, 0.3745]], "relaxed_in": "r²SCAN", "starting_structure": "a measured one from the Crystallography Open Database"}, "values": {"net_doping_per_cm3": [1e+18, 1e+19, 1e+20, 1e+21], "seebeck_coefficient_microvolt_per_K": {"300 K": [-501, -306, -133, -26], "600 K": [-595, -398, -208, -50], "900 K": [-644, -446, -251, -72]}, "seebeck_coefficient_with_scattering_by_density_of_states_microvolt_per_K": {"300 K": [-443, -248, -78, -6], "600 K": [-533, -336, -149, -13], "900 K": [-588, -390, -196, -28]}, "seebeck_coefficient_by_axis_microvolt_per_K": {"a": {"300 K": [-507, -312, -140, -29], "600 K": [-604, -407, -217, -55], "900 K": [-652, -454, -259, -76]}, "c": {"300 K": [-479, -283, -98, 60], "600 K": [-542, -344, -146, 61], "900 K": [-578, -380, -180, 30]}}, "conductivity_over_relaxation_time_1e18_per_ohm_m_s": {"300 K": [0.025, 0.24, 2.2, 12], "600 K": [0.02, 0.19, 1.8, 11], "900 K": [0.015, 0.15, 1.4, 9.3]}, "conductivity_over_relaxation_time_by_axis_1e18_per_ohm_m_s": {"a": {"300 K": [0.03, 0.29, 2.8, 18], "600 K": [0.025, 0.25, 2.4, 16], "900 K": [0.02, 0.2, 1.9, 13]}, "c": {"300 K": [0.015, 0.14, 1.1, 1.1], "600 K": [0.0085, 0.084, 0.69, 1.2], "900 K": [0.005, 0.049, 0.42, 1.1]}}, "fermi_level_above_the_conduction_band_bottom_eV": {"300 K": [-0.09, -0.02, 0.06, 0.25], "600 K": [-0.24, -0.12, 0.02, 0.23], "900 K": [-0.41, -0.23, -0.05, 0.2]}, "conductivity_mass_in_electron_masses": {"300 K": [1.1, 1.2, 1.3, 2.3], "600 K": [1.4, 1.4, 1.6, 2.5], "900 K": [1.9, 1.9, 2.0, 3.0]}, "seebeck_mass_in_electron_masses": {"300 K": [1.1, 1.1, 1.1, 0.88], "600 K": [1.1, 1.1, 1.1, 0.85], "900 K": [1.1, 1.1, 1.1, 0.82]}, "highest_power_factor_over_relaxation_time_1e10_W_per_m_K2_s": {"300 K": 3.9, "600 K": 8.3, "900 K": 10}, "doping_at_that_power_factor_per_cm3": {"300 K": 9e+19, "600 K": 2e+20, "900 K": 2e+20}, "seebeck_coefficient_at_that_power_factor_microvolt_per_K": {"300 K": -140, "600 K": -165, "900 K": -180}, "gap_of_these_bands_eV": 5.22}, "ground_state": {"method": "r²SCAN", "program": "dft", "energy_above_hull_meV_per_atom": 0, "magnetic_order": "none"}, "notes_on_the_results": {"notes": ["The bands are r²SCAN's, corrected by a fit to HSE06's own levels at 40 k-points. Near the edges the fit misses a point that is left out of it by about 1 meV, on average.", "The bands have a gap of 5.22 eV, against a gap of 4.09 eV in r²SCAN with spin–orbit coupling.", "Within 0.3 eV of their bottom, the conduction bands have minima at Γ (one valley).", "The sums count the calculated bands' states within 1.2 eV of the band edges, with BoltzTraP2's limit on the Fermi function's argument (fd._FD_XMAX) set to 60. For the second set, our script finds the mean squared velocity at each energy in bins of 0.005 meV, on up to eight randomly shifted k-meshes.", "BoltzTraP2 interpolated the bands from 283 k-points that symmetry leaves distinct, and misses further points near the edges by about 1 meV. The crystal's lattice planes lie up to 9.3 Å apart, so each k-point near a band edge was put on a line of 12 across the zone, at right angles to those planes. As a check, the sums were repeated with lines of half as many, and with a Fourier series that is smoother from one line to the next, each time with other random shifts. That changes the given tables of Seebeck coefficients and conductivities by 1% or less, with a coefficient's size taken as at least 86 μV/K and at most 500."]}, "run_times": {"this_property": ["r²SCAN+SOC single point with band energies, 3 runs (12 atoms, 75 k-points): from 8 s (bands at 8 k-points) to 15 s (bands at 72 k-points) on 16 vCPUs (AMD EPYC), summing to 35 s.", "Gaussian-process model of a hybrid's correction to the bands, 3 runs: 1 s each on 4 vCPUs (Intel Xeon), summing to 3 s.", "HSE06+SOC single point with band energies, 2 runs (12 atoms, 32 k-points, light settings): 69 s (bands at 14 k-points) and 97 s (bands at 18 k-points) on 16 vCPUs (AMD EPYC).", "r²SCAN+SOC single point with band energies, 2 runs (12 atoms, 75 k-points): 14 s (bands at 102 k-points) and 15 s (bands at 103 k-points) on 16 vCPUs (AMD EPYC).", "BoltzTraP2, band interpolation and Boltzmann transport, 3 runs (12 atoms, 7 bands): from 10 s (283 irreducible k-points) to 12 s (142 irreducible k-points) on 4 vCPUs (AMD EPYC), summing to 33 s.", "BoltzTraP2, band interpolation and search for valleys (12 atoms, 7 bands, 84 irreducible k-points): 2 s on 4 vCPUs (AMD EPYC).", "Together these used 64 vCPU-minutes."]}}